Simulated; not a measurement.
{"formula": "BaCu2Ge2O7", "space_group": "Pnma", "property": "Bader charges", "method": {"name": "r²SCAN+U (U = 3 eV on Cu), with Bader's analysis of the density", "program": "our DFT code", "known_error": "In our tests on over 100 crystals, our DFT code's and VASP's mean charges of an element differed by 0.01 e in the median, and by about 0.3 e at most, in perchlorates, where our DFT code's match a calculation with all the electrons."}, "notes": ["Sites are numbered by element in the order of the structure's list, and are given only where an element's atoms differ by 0.05 e or more.", "A Bader charge is not an oxidation state: in a salt it's usually smaller, and in an alloy it also counts how the atoms share the space.", "Our own script averages the atoms' charges, and gives any maximum of the density on a bond between two like atoms of a non-metal or metalloid to those atoms.", "The remaining notes are on the crystal's structure and ground state.", "In our tests on ten oxides and oxychlorides of divalent Cu, the gap in r²SCAN with a U missed measured ones by 0.4 eV on average, and was from 1.0 too narrow to 0.4 too wide.", "r²SCAN+U can choose the wrong magnetic order, or give one to a crystal that really has none."], "values": {"mean_charges_e": {"Ba": 1.69, "Cu": 1.19, "Ge": 2.44, "O": -1.28}, "charges_of_unlike_sites_e": {"O1": -1.34, "O2": -1.27, "O3": -1.25, "O4": -1.28}, "mean_basin_volumes_Å3": {"Ba": 25.3, "Cu": 12.1, "Ge": 7.6, "O": 14.6}}, "structure": {"cell": {"a": 7.064, "b": 13.4, "c": 7.055}, "sites": [["Ba", "4c", 0.0201, 0.25, 0.0512], ["Cu", "8d", 0.2171, 0.5048, 0.7967], ["Ge", "8d", 0.0085, 0.1303, 0.5268], ["O", "4c", 0.3976, 0.25, 0.9968], ["O", "8d", 0.0731, 0.1152, 0.7627], ["O", "8d", 0.1776, 0.5479, 0.5346], ["O", "8d", 0.1882, 0.1352, 0.3563]], "relaxed_in": "r²SCAN+U (U = 3 eV on Cu)", "starting_structure": "a measured one from the Crystallography Open Database"}, "ground_state": {"method": "r²SCAN+U", "program": "our DFT code", "energy_above_hull_meV_per_atom": 0, "magnetic_order": "antiferromagnetic"}, "run_times": {"this_property": ["Our DFT code, r²SCAN+U single point with Bader charges (48 atoms, 64 k-points, spin-polarised): 3.2 min on 16 vCPUs (AMD EPYC)."]}}